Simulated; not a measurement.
{"formula": "C3H8N2O", "space_group": "P2_1/c", "property": "refractive index and optical absorption", "method": {"name": "r²SCAN+rVV10 by independent particles, moved to HSE06's gap, without excitons, local fields, phonons or spin–orbit coupling", "program": "dft", "known_error": "In our tests on three crystals of molecules or rare-gas atoms the refractive index was 6 to 9% too high, partly because their relaxed cells are denser than the measured ones."}, "notes": ["The onsets rest on HSE06's gap, which is too narrow in such crystals, and leave out excitons, which lower a real edge and so take back much of that error, or reverse it. In our two tests, that gap lay 0.3 and 0.4 eV above the measured edge of absorption.", "The remaining notes are on the crystal's structure and ground state.", "In a crystal of molecules, the gap in r²SCAN+rVV10 was typically 35 to 45% narrower than by G₀W₀ in our tests."], "structure": {"cell": {"a": 7.984, "b": 6.901, "c": 8.957, "beta": 112.53}, "sites": [["C", "4e", 0.113, 0.0168, 0.3227], ["C", "4e", 0.2257, 0.6576, 0.908], ["C", "4e", 0.319, 0.2075, 0.8566], ["H", "4e", -0.0066, 0.5295, 0.7195], ["H", "4e", 0.0652, 0.0957, 0.4045], ["H", "4e", 0.1497, 0.7501, 0.9588], ["H", "4e", 0.2646, 0.7453, 0.8249], ["H", "4e", 0.2164, 0.1319, 0.1521], ["H", "4e", 0.3491, 0.6114, 1.0071], ["H", "4e", 0.4144, 0.1395, 0.6824], ["H", "4e", 0.5055, 0.004, 0.8637], ["O", "4e", 0.327, 0.1763, -0.0026], ["N", "4e", 0.2129, 0.1511, 0.2631], ["N", "4e", 0.4123, 0.0985, 0.7902]], "relaxed_in": "r²SCAN+rVV10", "starting_structure": "a measured one from the Crystallography Open Database"}, "values": {"refractive_index_at_long_wavelengths": 1.57, "electronic_permittivity": 2.47, "refractive_index_at_589_nm": 1.59, "refractive_index_at_589_nm_by_polarisation": {"nearly perpendicular to the bc plane": 1.54, "along b": 1.58, "at 6° from c": 1.63}, "birefringence_at_long_wavelengths": 0.084, "birefringence_at_589_nm": 0.087, "abbe_number": 56, "onset_of_direct_absorption_at_1_per_μm_eV": 6.55, "onset_above_band_gap_eV": 0.06, "onset_of_direct_absorption_at_10_per_μm_eV": 6.8, "direct_absorption_at_589_nm_per_μm": 0, "efficiency_of_an_ideal_solar_cell_0.5_μm_thick_by_direct_absorption_percent": 0.0}, "ground_state": {"method": "r²SCAN+rVV10", "program": "dft", "energy_above_hull_meV_per_atom": 60, "magnetic_order": "none"}, "notes_on_the_results": {"notes": ["Every transition is moved up by 1.08 eV, which makes the least direct gap 6.53 eV, as in HSE06. The band gap in HSE06 is 6.49 eV, and without phonons nothing is absorbed between the two.", "The transition across r²SCAN+rVV10's least direct gap, at Γ, is forbidden or nearly so: its Kane energy 2|p|²/m is under 0.01 eV. The first transition at that point whose mean Kane energy is 1 eV or more lies 0.96 eV higher.", "Some polarisation reaches 1 per μm at 6.53 eV, and at 6.71 eV all of them do, a spread of 0.17 eV. The first polarisation lies along b and the last nearly perpendicular to the ab plane, 90° apart.", "Up to 14 eV, the mean ε₂, smoothed by 0.1 eV, has peaks of 2.4 at 7.5 eV and 2.2 at 8.3 eV.", "The remaining notes are on the crystal's structure and ground state.", "Its volume ends 10% smaller than in the measured structure from which it began. The calculation leaves out thermal and zero-point expansion."]}, "run_times": {"this_property": ["HSE06 single point with band energies (56 atoms, 18 k-points, bands at 7 k-points): 32 s on 16 vCPUs (AMD EPYC).", "r²SCAN+rVV10 single point with independent-particle optics (56 atoms, 36 k-points, 18-point k-mesh for the optics, 193 bands, k·p interpolation between the k-points): 35 s on 16 vCPUs (Intel Xeon).", "r²SCAN+rVV10 single point with independent-particle optics (56 atoms, 36 k-points, 1 k-point for the optics, 85 empty bands): 26 s on 16 vCPUs (Intel Xeon).", "Together these used 25 vCPU-minutes."]}}